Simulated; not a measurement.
{"formula": "Mn2FeCr3O8", "space_group": "R-3m", "property": "infrared spectrum", "method": {"name": "r²SCAN+U (U = 1.7 eV on Mn, 2.5 eV on Fe and 1 eV on Cr), from the harmonic vibrations at Γ and the Born charges, with those charges from Berry phases, and with the electronic permittivity in HSE06", "program": "dft", "known_error": "In our tests of r²SCAN on 200 measured infrared and Raman lines of 41 crystals, half of the frequencies were within 1.6% and nine in ten within 7%, soft ones worst, but no intensity was compared with a measurement; none of those tests was on a magnet."}, "notes": ["In our tests HSE06's electronic permittivity was 5% below the measured one in MnO, and 7 to 25% below PBEsol+U's in four oxides.", "By symmetry, the optical modes are 4A1g + 5Eg, seen in Raman spectra alone; 6A2u + 8Eu, seen in infrared spectra alone; and 2A1u + A2g, seen in neither.", "Only a few kinds of bond are examined in naming a mode's motion, so it may also stretch others.", "The magnetic order has less symmetry than the atoms, and the modes are averaged over its domains, so any splitting that it causes is left out.", "The lines are at their harmonic, transverse frequencies. Stability away from Γ wasn't calculated. Intensities are areas, averaged over directions and for a mole of the formula as it's written. A relative one has the largest as 100, and is null where symmetry forbids the line. Brackets give the direction of the field that is absorbed. Only the main shares of the kinetic energy are given.", "The remaining notes are on the crystal's structure and ground state.", "In our tests on oxides, the gap in r²SCAN with a U missed measured ones by 0.5 eV on average, and was about as often too wide as too narrow.", "r²SCAN+U can choose the wrong magnetic order, or give one to a crystal that really has none."], "caution": "The crystal's structure or ground state is in some doubt; see the notes after the results.", "structure": {"cell": {"a": 5.985, "c": 14.698}, "sites": [["Mn", "6c", 0, 0, 0.376], ["Fe", "3a", 0, 0, 0], ["Cr", "9d", 0.5, 0, 0.5], ["O", "6c", 0, 0, 0.2364], ["O", "18h", 0.1497, 0.8503, 0.0891]], "relaxed_in": "r²SCAN+U (U = 1.7 eV on Mn, 2.5 eV on Fe and 1 eV on Cr)", "starting_structure": "a calculated one from the Materials Project"}, "values": {"infrared_active_lines": 14, "strongest_line_cm-1": 451, "its_intensity_km_per_mol": 3369, "total_intensity_km_per_mol": 9601, "highest_polar_longitudinal_frequency_cm-1": 685, "lines": [{"frequency_cm-1": 170, "symmetry": "Eu (⊥ c)", "relative_intensity": 2, "raman_active": false, "kinetic_energy": "Fe 52%, Cr 35%"}, {"frequency_cm-1": 177, "symmetry": "A2u (∥ c)", "relative_intensity": 0, "raman_active": false, "kinetic_energy": "Mn 51%, Fe 31%"}, {"frequency_cm-1": 189, "symmetry": "A1g", "relative_intensity": null, "raman_active": true, "kinetic_energy": "Mn 93%"}, {"frequency_cm-1": 190, "symmetry": "Eu (⊥ c)", "relative_intensity": 4, "raman_active": false, "kinetic_energy": "Mn 54%, Cr 30%, O 17%"}, {"frequency_cm-1": 195, "symmetry": "Eg", "relative_intensity": null, "raman_active": true, "kinetic_energy": "Mn 91%"}, {"frequency_cm-1": 196, "symmetry": "A1u", "relative_intensity": null, "raman_active": false, "kinetic_energy": "Cr 74%, O 26%"}, {"frequency_cm-1": 277, "symmetry": "Eu (⊥ c)", "relative_intensity": 2, "raman_active": false, "kinetic_energy": "Cr 70%, Fe 20%"}, {"frequency_cm-1": 327, "symmetry": "A2u (∥ c)", "relative_intensity": 34, "raman_active": false, "kinetic_energy": "Fe 40%, Cr 22%, Mn 20%"}, {"frequency_cm-1": 364, "symmetry": "Eg", "relative_intensity": null, "raman_active": true, "kinetic_energy": "O 99%"}, {"frequency_cm-1": 364, "symmetry": "Eu (⊥ c)", "relative_intensity": 3, "raman_active": false, "kinetic_energy": "Cr 57%, Mn 18%"}, {"frequency_cm-1": 411, "symmetry": "Eu (⊥ c)", "relative_intensity": 32, "raman_active": false, "kinetic_energy": "O 72%, Cr 26%", "motion": "stretches Cr–O"}, {"frequency_cm-1": 412, "symmetry": "A2g", "relative_intensity": null, "raman_active": false, "kinetic_energy": "O 100%", "motion": "stretches Cr–O"}, {"frequency_cm-1": 417, "symmetry": "A2u (∥ c)", "relative_intensity": 22, "raman_active": false, "kinetic_energy": "O 45%, Cr 42%"}, {"frequency_cm-1": 428, "symmetry": "A1u", "relative_intensity": null, "raman_active": false, "kinetic_energy": "O 74%, Cr 26%", "motion": "stretches Cr–O"}, {"frequency_cm-1": 431, "symmetry": "Eg", "relative_intensity": null, "raman_active": true, "kinetic_energy": "O 100%", "motion": "stretches Cr–O"}, {"frequency_cm-1": 451, "symmetry": "Eu (⊥ c)", "relative_intensity": 100, "raman_active": false, "kinetic_energy": "O 69%, Cr 30%", "motion": "stretches Cr–O"}, {"frequency_cm-1": 458, "symmetry": "A2u (∥ c)", "relative_intensity": 17, "raman_active": false, "kinetic_energy": "Cr 72%, O 24%", "motion": "stretches Cr–O"}, {"frequency_cm-1": 469, "symmetry": "Eu (⊥ c)", "relative_intensity": 4, "raman_active": false, "kinetic_energy": "O 97%", "motion": "stretches Cr–O"}, {"frequency_cm-1": 488, "symmetry": "A1g", "relative_intensity": null, "raman_active": true, "kinetic_energy": "O 95%"}, {"frequency_cm-1": 494, "symmetry": "Eg", "relative_intensity": null, "raman_active": true, "kinetic_energy": "O 94%", "motion": "stretches Cr–O and Mn–O"}, {"frequency_cm-1": 569, "symmetry": "Eu (⊥ c)", "relative_intensity": 41, "raman_active": false, "kinetic_energy": "O 80%", "motion": "stretches Mn–O and Cr–O"}, {"frequency_cm-1": 572, "symmetry": "A1g", "relative_intensity": null, "raman_active": true, "kinetic_energy": "O 98%"}, {"frequency_cm-1": 578, "symmetry": "A2u (∥ c)", "relative_intensity": 23, "raman_active": false, "kinetic_energy": "O 78%, Cr 20%", "motion": "stretches Cr–O and Mn–O"}, {"frequency_cm-1": 585, "symmetry": "Eg", "relative_intensity": null, "raman_active": true, "kinetic_energy": "O 98%", "motion": "stretches Cr–O and Mn–O"}, {"frequency_cm-1": 629, "symmetry": "A2u (∥ c)", "relative_intensity": 0, "raman_active": false, "kinetic_energy": "O 96%", "motion": "stretches Mn–O and Cr–O"}, {"frequency_cm-1": 664, "symmetry": "A1g", "relative_intensity": null, "raman_active": true, "kinetic_energy": "O 100%", "motion": "stretches Mn–O and Cr–O"}]}, "ground_state": {"method": "r²SCAN+U", "program": "dft", "energy_above_hull_meV_per_atom": 3, "magnetic_order": "antiferromagnetic"}, "notes_on_the_results": {"notes": ["The Born charges, as means over directions and each element's atoms, are 2.28 for Mn, 3.65 for Fe, 2.96 for Cr and −2.14 for O. A line's dipole needn't follow from the mean Born charges, since their principal values run from 2.98 to 4.98 for Fe and from 2.28 to 4.27 for Cr.", "The remaining notes are on the crystal's structure and ground state.", "In rougher runs, whose k-points may differ, another magnetic order lies only 2.1 meV per Mn or Fe or Cr atom above the one that is given, and has a gap in r²SCAN+U that is about 0.3 eV narrower.", "In its magnetic order, a distortion strains the crystal by up to 0.4% and shifts atoms by up to 0.02 Å, which is averaged out in the structure that is given."]}, "run_times": {"this_property": ["r²SCAN+U finite-difference Γ-point phonons with their ground state (28 atoms, 63 k-points, spin-polarised): 21 min on 16 vCPUs (Intel Xeon 6975P-C).", "r²SCAN+U single point with Berry-phase polarisation, 22 runs (28 atoms, 75 k-points, spin-polarised): 52 s to 5.5 min each on 4 vCPUs, summing to 60 min.", "r²SCAN+U single point with Berry-phase polarisation, 26 runs (28 atoms, 75 k-points, spin-polarised): 19 s to 2.3 min each on 16 vCPUs, summing to 19 min.", "r²SCAN+U single point with Berry-phase polarisation, 3 runs (28 atoms, 75 k-points, spin-polarised): 5 s each on one H100 GPU, summing to 15 s.", "HSE06 single point (28 atoms, 18 k-points, spin-polarised): 50 s on 16 vCPUs (AMD EPYC).", "HSE06 DFPT permittivity and Born charges with their ground state (28 atoms, 18 k-points, further k-points of its own for the field's response, spin-polarised): 4.1 min on 32 vCPUs (AMD EPYC).", "Together these used 17 vCPU-hours and 15 s of an H100."]}}